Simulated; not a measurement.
{"formula": "Ni9PdPt2", "space_group": "P4/mmm", "property": "relaxed structure and formation energy", "method": {"name": "r²SCAN", "program": "dft", "known_error": "On magnetic metals in our tests, it missed measured formation enthalpies by 0.08 eV per atom and volumes by 2% on average. Its competing phases and elements may have used any of our builds. Put on one zero, their energies agreed within 0.13 meV per atom in nine of ten, but about one magnetic run in fifty ended in another state."}, "notes": ["A learned potential took the relaxation's first steps, and DFT finished it. No distortion of lower symmetry was looked for, except any that an order of spins or orbitals brings, so the crystal may be unstable against one.", "The values with spin–orbit coupling rest on a further run, with no atom moved and the spins started along c. All the others leave it out.", "The hull is built from a list of measured and predicted phases of these elements, in the same method. Most of those were relaxed by a learned potential and then loosely by DFT, which in a few left the potential's cell as it was.", "In our tests the cohesive energies of 22 transition metals missed by 0.4 eV per atom on average, and a compound carries its elements' errors in proportion.", "The states at the Fermi level are averaged over about 0.1 eV.", "A label such as Ni1 counts that element's sites, in the structure's order.", "The formation energy is relative to ferromagnetic fcc Ni, fcc Pd (ferromagnetic in r²SCAN, unlike the real metal; the moments lower that metal by about 10 meV per Pd atom) and fcc Pt.", "Our list of phases has no other structure of this formula, so none was compared.", "r²SCAN can give a metal moments that are too large, or that the real one lacks, and can choose the wrong order."], "values": {"formation_energy_eV_per_atom": -0.049, "energy_above_hull_meV_per_atom": 14, "cohesive_energy_eV_per_atom": 4.83, "band_gap_eV": 0.0, "states_at_fermi_level_per_eV_per_atom": 1.26, "unenhanced_sommerfeld_coefficient_mJ_per_K2_per_mol_of_atoms": 2.98, "density_g_per_cm3": 11.97, "volume_Å3_per_atom": 11.85, "magnetic_order": "ferromagnetic", "kind_of_order_is_decided_in_this_method": true, "net_moment_μB_per_formula_unit": 8.45, "formation_energy_with_spin_orbit_eV_per_atom": -0.047, "band_gap_with_spin_orbit_eV": 0.0, "states_at_fermi_level_with_spin_orbit_per_eV_per_atom": 1.28, "dimensions_of_bonding": 3, "is_polar": false, "nearest_neighbours_Å": {"Ni–Pt": 2.55, "Ni–Ni": 2.56, "Ni–Pd": 2.56}, "neighbours": {"Ni1": "8 Ni at 2.56 Å and 4 Pd at 2.56 Å [cuboctahedron]", "Ni2": "8 Ni at 2.56 Å and 4 Pt at 2.56 Å [cuboctahedron]", "Ni3": "8 Ni at 2.56 Å and 4 Pt at 2.56 Å [cuboctahedron]", "Ni4": "2 Pt at 2.55 Å, 8 Ni at 2.56 Å and 2 Pd at 2.56 Å [cuboctahedron]", "Pd": "12 Ni at 2.56 Å [cuboctahedron]", "Pt": "12 Ni (4 at 2.55 and 8 at 2.56 Å) [cuboctahedron]"}, "shortest_distances_of_other_pairs_Å": {"Pd–Pt": 3.6, "Pd–Pd": 3.62, "Pt–Pt": 3.62}, "lowest_mixture_of_other_formulas": [{"formula": "Ni3Pt", "space_group": "Pm-3m", "share_of_atoms": 0.667, "formation_energy_eV_per_atom": -0.09, "structure_is_from": "the Materials Project"}, {"formula": "Ni", "share_of_atoms": 0.222}, {"formula": "NiPd3", "space_group": "P4/mmm", "share_of_atoms": 0.111, "formation_energy_eV_per_atom": -0.023, "structure_is_by_analogy": true}], "energy_above_that_mixture_meV_per_atom": 14}, "structure": {"cell": {"a": 3.622, "c": 10.835}, "sites": [["Ni", "1a", 0, 0, 0], ["Ni", "2e", 0, 0.5, 0.5], ["Ni", "2g", 0, 0, 0.3332], ["Ni", "4i", 0, 0.5, 0.1665], ["Pd", "1c", 0.5, 0.5, 0], ["Pt", "2h", 0.5, 0.5, 0.3325]], "relaxed_in": "r²SCAN", "before_relaxation": {"source": "a calculated one from the Alexandria database", "space_group": "P4/mmm", "cell": {"a": 3.654, "c": 10.966}, "sites": [["Ni", "1a", 0, 0, 0], ["Ni", "2e", 0, 0.5, 0.5], ["Ni", "2g", 0, 0, 0.3331], ["Ni", "4i", 0, 0.5, 0.1668], ["Pd", "1c", 0.5, 0.5, 0], ["Pt", "2h", 0.5, 0.5, 0.3327]]}}, "run_times": {"relaxation_and_ground_state": ["The learned potential PET-OMat, first guess at the structure, which DFT may not use (12 atoms): 10 s on 4 vCPUs (AMD EPYC).", "r²SCAN single point, 19 runs (12 atoms): from 17 s (100 k-points, spin-polarised) to 46 s (256 k-points, spin-polarised, light settings) on 4 vCPUs (AMD EPYC), summing to 8.2 min.", "r²SCAN single point, 18 runs (spin-polarised): from 15 s (12 atoms, 588 k-points) to 1.7 min (24 atoms, 128 k-points, light settings) on 16 vCPUs (AMD EPYC), summing to 16 min.", "r²SCAN relaxation, 4 runs (spin-polarised): from 17 s (12 atoms, 256 k-points, 5 steps) to 48 s (24 atoms, 128 k-points, 5 steps) on 16 vCPUs (AMD EPYC), summing to 1.9 min.", "r²SCAN single point (24 atoms, 128 k-points, spin-polarised, light settings): 17 min on 16 vCPUs (AMD EPYC).", "r²SCAN single point with band energies (12 atoms, 588 k-points, bands at 170 k-points, spin-polarised): 30 s on 16 vCPUs (AMD EPYC).", "r²SCAN single point with density of states (12 atoms, 128 k-points, 1,024-point k-mesh for the density of states, spin-polarised): 15 s on 16 vCPUs (AMD EPYC).", "r²SCAN+SOC single point with density of states (12 atoms, 128 k-points, 1,024-point k-mesh for the density of states): 54 s on 16 vCPUs (AMD EPYC).", "Together these used 10 vCPU-hours."]}}